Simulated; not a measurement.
{"formula": "CsPdTc2O8", "space_group": "C2/m", "property": "orbital make-up of the electronic states", "method": {"name": "r²SCAN, with Löwdin's projections of the states", "program": "our DFT code", "known_error": "In our tests on 61 crystals, our DFT code and VASP agreed within 0.05 eV on a centre and 1 point on a share nine times in ten, but another choice of orbitals often changes a share by 10 to 60% of itself, and typically moves a centre by 0.1 eV, or by 0.3 for an early metal's d and 0.7 for a metal's p."}, "notes": ["Our DFT code projects the states on free atoms' orbitals, made orthogonal by Löwdin's method, and our own script averages over energy, so counts and shares are approximate.", "A shell's centre is the mean energy of the middle 80% of its filled states, over all its element's atoms, and its marks are the means around their 10% and 90% points. Its count includes its share of the bonds, so a formally empty shell has one too.", "What a shell has below the lowest energy that is counted, as in the 2s bands of N, O and F, is left out, so its count can be short.", "Energies are from the valence-band top, and states are counted down to −12 eV, or −17 for Cs 5p. A shell may have gaps between its marks, so its centre is a mean and needn't be a level. Weight in a distant band can pull a mark far out, and the centre too.", "The shares of the highest filled and the lowest empty state are means over any states that are degenerate with them. Those within 0.3 eV can differ, since a flatter band nearby can outweigh that state.", "The rest of the states lies in shells that aren't named, such as most elements' outer s, or in no orbital, as between the atoms. Most metals' empty p shells aren't projected on, so their neighbours' counts and shares take in part of that weight.", "The empty d shell of Cs isn't projected on, so the other atoms' shares take in part of that weight.", "These states are calculated without spin–orbit coupling, which would split Cs 5p.", "The remaining notes are on the crystal's structure and ground state.", "r²SCAN can choose the wrong magnetic order, or give one to a crystal that really has none."], "caution": "The crystal's structure or ground state is in some doubt; see the notes after the results.", "structure": {"cell": {"a": 8.609, "b": 6.208, "c": 8.425, "beta": 100.83}, "sites": [["Cs", "2a", 0, 0, 0], ["Pd", "2c", 0, 0, 0.5], ["Tc", "4i", 0.3986, 0, 0.7012], ["O", "4i", 0.2447, 0, 0.5344], ["O", "4i", 0.3275, 0, 0.8784], ["O", "8j", -0.0118, 0.272, 0.308]], "relaxed_in": "r²SCAN", "starting_structure": "a calculated one from the Alexandria database"}, "values": {"filled_shells": {"Cs 5p": {"electrons_per_atom": 6.0, "centre_eV": -8.21, "lower_mark_eV": -8.4, "upper_mark_eV": -6.9}, "Pd 4d": {"electrons_per_atom": 8.6, "centre_eV": -1.94, "lower_mark_eV": -5.4, "upper_mark_eV": -0.6}, "Tc 4d": {"electrons_per_atom": 4.3, "centre_eV": -6.86, "lower_mark_eV": -7.6, "upper_mark_eV": -4.5}, "O 2p": {"electrons_per_atom": 4.7, "centre_eV": -4.78, "lower_mark_eV": -7.2, "upper_mark_eV": -3.1}}, "shares_within_0.3_eV_of_the_valence_band_top_percent": {"Pd 4d": 64, "O 2p": 20, "Tc 4d": 11, "the rest": 5}, "shares_within_0.3_eV_of_the_conduction_band_bottom_percent": {"Pd 4d": 39, "Tc 4d": 27, "O 2p": 26, "the rest": 8}, "shares_of_the_highest_filled_state_percent": {"Pd 4d": 67, "O 2p": 19, "Tc 4d": 8, "the rest": 5}, "shares_of_the_lowest_empty_state_percent": {"Pd 4d": 37, "Tc 4d": 31, "O 2p": 24, "the rest": 8}, "other_spins_edge_below_the_valence_band_top_eV": 0.43, "other_spins_edge_above_the_conduction_band_bottom_eV": 0.59, "top_and_bottom_have_opposite_spins": false}, "ground_state": {"method": "r²SCAN", "program": "our DFT code", "energy_above_hull_meV_per_atom": 52, "magnetic_order": "ferromagnetic", "kind_of_order_is_decided_in_this_method": false}, "notes_on_the_results": {"notes": ["The highest energy at which Cs 5p holds most of the states is −8.13 eV, and the next band begins 0.15 eV above that.", "The remaining notes are on the crystal's structure and ground state.", "The magnetic order is undecided, since the lowest states are too close to rank with confidence.", "The gap depends on the order: in r²SCAN and on the same k-points, another state, with opposed spins and no net moment, has a gap that is 0.17 eV wider.", "Without a U, the gap in r²SCAN of a compound with moments on an open d shell can be several times too narrow."]}, "run_times": {"this_property": ["Our DFT code, r²SCAN single point with density of states (12 atoms, 144 k-points, 847-point k-mesh for the density of states, spin-polarised): 83 s on 16 vCPUs (Intel Xeon)."]}}